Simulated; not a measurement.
{"formula": "HfCuZn4", "space_group": "P4/mmm", "property": "optical response and colour of a metal", "method": {"name": "r²SCAN", "program": "dft", "known_error": "In our tests on 21 metals, its reflectance near 633 nm missed the measured one by 4 percentage points in the median, but by 19 to 28 in copper, TiN and AuAl₂, and in an earlier test by 38 in VN."}, "notes": ["The spectrum is that of independent particles, without local fields or spin–orbit coupling. The free electrons' damping isn't calculated, but taken as 0.1 eV. The transitions between bands are smeared by 0.1 eV, and their lifetimes, which would smooth peaks and dips, are left out.", "A reflectance is a flat surface's at normal incidence, and the colour is that of its mirror reflection in daylight. They and ε are means over polarisations. The film is free-standing and has that mean ε, and the sunlight is AM1.5G. The sphere is far smaller than the wavelength, and a value for a range is a mean over photon energy. The dip is the lowest clear local minimum from 390 to 750 nm, and its place is only rough.", "The lowest plasmon is taken as the first energy at which ε₁ rises through zero with an ε₂ under 2, or under 5 if that zero is sharp. The strongest peak of energy loss can lie far higher. Over 8 eV ε₁ often grazes zero, so the plasmon can be many eV wide, and another zero could have counted. Its energy hasn't been tested against measurement."], "structure": {"cell": {"a": 2.984, "c": 9.865}, "sites": [["Hf", "1a", 0, 0, 0], ["Cu", "1d", 0.5, 0.5, 0.5], ["Zn", "2g", 0, 0, 0.3563], ["Zn", "2h", 0.5, 0.5, 0.1991]], "relaxed_in": "r²SCAN", "starting_structure": "a calculated one from the Alexandria database"}, "values": {"unscreened_plasma_energy_of_free_electrons_eV": 6.18, "least_unscreened_plasma_energy_over_polarisations_eV": 4.63, "polarisation_of_plasmon_and_onset": "across c", "lowest_plasmon_eV": 14.75, "interband_onset_eV": null, "reflectance_percent": {"450 nm": 54, "550 nm": 52, "633 nm": 58, "650 nm": 60}, "permittivity_at_633_nm": {"ε1": -6.0, "ε2": 16}, "dip_in_reflectance": {"wavelength_nm": 510, "reflectance_percent": 51}, "interband_ε2": {"0.5 eV": 59, "0.75 eV": 50, "1 eV": 32, "1.25 eV": 34, "1.5 eV": 21, "2 eV": 15, "3 eV": 16, "5 eV": 7.6}, "plasmonic_quality_−ε1/ε2_at_633_nm": 0.38, "colour_CIELAB": {"L*": 78, "a*": 4, "b*": 0, "C*": 4}, "sunlight_absorbed_by_an_opaque_piece_percent": 34, "daylight_through_a_10_nm_film_percent": 27, "width_of_hyperbolic_range_eV": 0.0, "absorption_of_a_small_sphere_in_water_um2_per_um3": {"400 to 700 nm": 15, "700 to 1350 nm": 4.4}, "mean_interband_ε2_from_800_to_2500_nm": 38}, "ground_state": {"method": "r²SCAN", "program": "dft", "energy_above_hull_meV_per_atom": 78, "magnetic_order": "none"}, "notes_on_the_results": {"notes": ["The free electrons' plasma energy is 6.18 eV (6.8 across c and 4.6 along c). The plasmon is given for light polarised across c, where the crystal conducts best. That polarisation's ε₁ first rises through zero at 2.30 eV, but with an ε₂ of 17 that is too damped to count as a plasmon. The lowest zero that is sharp, or has little loss, is the plasmon at 14.75 eV.", "For light polarised across c, the ε₂ of the transitions between bands is already over 1 at 0.3 eV, the lowest energy that is looked at, so no onset is given. A clear window, in which it stays under 1 just above the plasmon, is looked for only where the plasmon lies under 5 eV.", "At 633 nm, depending on the polarisation, it reflects 56% across c and 64% along c, a contrast of 9 points by the unrounded values.", "The absorption of a small sphere of it in water has no strong, clear peak between 0.5 and 5 eV, but rises to 60 μm² per μm³ by 5 eV. The sphere's plasmon needs ε₁ near −3.5 and a small ε₂.", "From 2.79 eV to 3.45 eV, ε₁ is negative for one polarisation and positive for another, and that is the widest of several such stretches. But to count as hyperbolic it has to be larger in size than ε₂ in both, and no such range is 0.05 eV wide. Within that stretch it comes nearest at 3.20 eV, where ε is −3.1 + 17i across c and 1.1 + 15i along c."]}, "run_times": {"this_property": ["r²SCAN single point with independent-particle optics (6 atoms, 600 k-points, 300-point k-mesh for the optics, 81 bands, k·p interpolation between the k-points): 54 s on 4 vCPUs (AMD EPYC)."]}}